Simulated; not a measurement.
{"molecule": "TaCl5(CO)", "what": "How carbonylpentachlorotantalum ionises, takes up an electron and breaks into ions, in the gas", "formula": "CCl5OTa", "ligands": {"CO": "carbonyl"}, "about": "Each species is calculated as one molecule in vacuum, in its lowest form found. Molecules are chosen to fill series, and some have never been made.", "series": ["The ions of TaCl5L (L neutral), in the gas", "Ions by the loss of Cl from TaCl5L (L neutral), in the gas", "Ions by the loss of L from TaCl5L (L neutral), in the gas"], "method": {"program": "PySCF 2.15.1, with density fitting. Our own code converges most of its orbitals, by direct minimisation, moves the atoms, and does some of its sums in a faster order.", "structures": "Relaxed in ωB97X-D3(BJ) and def2-TZVP (def2-SVP on C and H past 12 atoms), with core potentials beyond Kr, and with diffuse s and p functions for an anion. Differences of its forces gave the harmonic vibrations. Hirshfeld's charges and spins rest on spherical, spin-restricted Hartree–Fock atoms in their ground configurations, with fractional fillings.", "search": "A neutral's shapes, conformers and spins were searched with the learned potential OrbMol-v2, and then with DFT. Each ion was relaxed in its likely spins, first in def2-SVP, from the neutral's structure, from forms that the potential proposed and, with up to 8 atoms, from stretched and bent ones. It's the lowest form that any start reached, even if its bonds changed. Other isomers weren't searched for, and may lie lower.", "energies": "Differences of single points on those structures, with all electrons and scalar relativity (X2C), in x2c-TZVPPall with diffuse s, p and d functions (on H, x2c-TZVPall with a diffuse s). Each electronic state is the lowest found in ωB97X-D3(BJ), and the other methods start from it. Open shells are unrestricted, and so is a singlet where that was found to lower it. The main method is ωB97M-V, whose VV10 term is added after convergence, and B2GP-PLYP is a double hybrid. Each species has the spin that is lowest in ωB97M-V, unless all three other functionals put another lower. PBE0, and r²SCAN more so, tend to spread a hole or an extra electron too widely, which makes such ions too stable. An anion counts only if it holds its electron, in ωB97M-V and at its own structure, since the energy of one that doesn't depends on the basis.", "shared_terms": "Every method's value includes the same spin–orbit shift, from two-component X2C with Boettger's screening, in a split-valence basis, with 30% exact and 70% non-collinear Slater exchange, whose spin part is scaled where a transition metal's spin would otherwise change. In tests that scaling itself lowered a state by up to 0.14 eV (2% of an ionisation energy), and which states had it isn't recorded. The shift can also miss much of a degenerate level's lowering, which matters most in small radicals of heavy metals. Adiabatic values and thresholds are for 0 K, with the same unscaled zero-point energies. Vertical ones have none. An affinity is positive where the anion lies below the neutral.", "neutrals_whose_search_was_refined_in_PBE0-D3(BJ)_in_dft": ["TaCl5(CO)", "TaCl5", "CO"]}, "checks_against_measurements": ["On 24 measured vertical ionisation energies of transition metals' compounds (d⁰ and d¹⁰ halides and oxides, metallocenes and two carbonyls), ωB97M-V is off by a mean of 0.22 eV (2.3%), which passes the limit of 5% that was set beforehand, as do its trends. It had no case like this one, so this counts as unchecked.", "On 23 measured adiabatic ionisation energies of transition metals' compounds (small oxides, carbonyls, Cp compounds and three monofluorides), ωB97M-V is off by a mean of 0.22 eV (2.9%), which passes the limit of 5% that was set beforehand, as do its trends. It had no case like this one, so this counts as unchecked.", "On 36 measured adiabatic electron affinities of transition metals' compounds (mostly oxides and carbonyls, with only two halides), ωB97M-V is off by a mean of 0.20 eV (9.8%), which passes the limit of 12% that was set beforehand, as do its trends. It had no case like this one, so this counts as unchecked.", "On 14 measured vertical detachment energies (two thirds of them of metal halides' closed-shell anions), ωB97M-V is off by a mean of 0.13 eV (2.7%), but that is too few to judge. It gave no value for 1 more. Its mean signed error is -2.0%, and its largest is 0.22 eV. Its differences between related molecules are 17% off, and 5 of the 5 that are clearly not zero have the right sign. The other methods' mean errors are PBE0-D3(BJ) 11.1% on 14, r²SCAN-D4 15.0% on 14, B2GP-PLYP-D3(BJ) 5.4% on 14, CCSD(T) 1.2% on 14.", "On 16 measured thresholds of dissociative ionisation (of halomethanes, three hydrides and three carbonyls), ωB97M-V is off by a mean of 0.25 eV (2.1%), which passes the limit of 3% that was set beforehand, as do its trends. It had no case like this one, so this counts as unchecked.", "Vertical affinities and the other thresholds have no check of their own."], "check_of_the_search": "120 of these molecules, of up to 25 atoms, were drawn at random and calculated again from other starts, with twice the search. Of 63 main-group ones, 59 kept their ionisation energies and adiabatic affinity within 0.05 eV (about 0.5% of an ionisation energy), and in 1 a value changed by over 0.2 eV or only one search found the ion. Of 57 with a transition metal, 54 kept their ionisation energies and adiabatic affinity within 0.05 eV (about 0.5% of an ionisation energy), and in none a value changed by over 0.2 eV or only one search found the ion.", "check_in_a_second_code": "Psi4 1.11 repeated ωB97M-V's single points for 56 small molecules drawn at random, from its own first guess and with no search for the electronic state. Of 99 adiabatic ionisation energies and affinities, 88 agree within 0.02 eV (about 0.2% of an ionisation energy, or 1% of an affinity), and 9 differ by over 0.1 eV. In 8 of those Psi4's total energies are the higher, as they would be if it stopped in a higher state. The median difference is 0.3 meV. ", "doubts": ["Some of these results are doubtful; see the notes after them."], "ionisation": {"vertical_ionisation_energy": {"eV": {"ωB97M-V": 10.97, "PBE0-D3(BJ)": 10.48, "r²SCAN-D4": 10.19, "B2GP-PLYP-D3(BJ)": 10.61}, "agreement": "They agree on its sign, and span 0.78 eV (7% of ωB97M-V's).", "of_which_eV": {"spin–orbit": 0.0}}, "adiabatic_ionisation_energy": {"eV": {"ωB97M-V": 10.08, "PBE0-D3(BJ)": 9.92, "r²SCAN-D4": 9.89, "B2GP-PLYP-D3(BJ)": 10.03}, "agreement": "They agree on its sign, and span 0.19 eV (2% of ωB97M-V's).", "of_which_eV": {"zero-point": 0.0, "spin–orbit": -0.01}}, "the_ion's_relaxation_from_the_neutral's_structure_in_ωB97M-V_eV": -0.89, "the_orbital_that_is_emptied_in_ωB97M-V": {"percent_on": {"Cl 3p": 100}, "rms_radius_Å": 2.5, "without_that_electron_it_is_a": "doublet"}}, "attachment": {"vertical_electron_affinity": {"eV": {"ωB97M-V": 2.41, "PBE0-D3(BJ)": 2.27, "r²SCAN-D4": 2.17, "B2GP-PLYP-D3(BJ)": 2.13}, "agreement": "They agree on its sign, and span 0.28 eV (12% of ωB97M-V's).", "of_which_eV": {"spin–orbit": 0.12}}, "adiabatic_electron_affinity": {"eV": {"ωB97M-V": 2.9, "PBE0-D3(BJ)": 2.86, "r²SCAN-D4": 2.83, "B2GP-PLYP-D3(BJ)": 2.7}, "agreement": "They agree on its sign, and span 0.20 eV (7% of ωB97M-V's).", "of_which_eV": {"zero-point": 0.02, "spin–orbit": 0.02}}, "anion's_vertical_detachment_energy": {"eV": {"ωB97M-V": 3.43, "PBE0-D3(BJ)": 3.32, "r²SCAN-D4": 3.2, "B2GP-PLYP-D3(BJ)": 3.16}, "agreement": "They agree on its sign, and span 0.27 eV (8% of ωB97M-V's).", "of_which_eV": {"spin–orbit": 0.02}}, "the_ion's_relaxation_from_the_neutral's_structure_in_ωB97M-V_eV": -0.57, "the_extra_electron's_orbital_in_the_relaxed_anion_in_ωB97M-V": {"percent_on": {"Ta 5d": 55, "Cl 3p": 26, "C 2p": 7, "O 2p": 6, "beyond the free atoms' filled and partly filled shells": 7}, "rms_radius_Å": 1.9, "without_that_electron_it_is_a": "singlet"}}, "breaking": {"a_threshold_is": "The least energy that an electron has to bring, for two parts at rest in their lowest forms. An ion can appear later than that, since no barrier or rate of breaking is calculated, and attachment happens only at the molecule's resonances, which aren't calculated either. A negative threshold means that the step gives out energy. To break a bond into neutrals or an ion pair, an electron usually has to excite the molecule first, which can take several eV more than the energy given. Only the breaks that are listed were calculated, and another, such as one within a ligand or the loss of H2 or HX, may need less.", "breaks": [{"parts": [{"species": "TaCl4(CO)", "name": "carbonyltetrachlorotantalum", "spins": {"TaCl4(CO)": "doublet", "TaCl4(CO)⁺": "singlet", "TaCl4(CO)⁻": "triplet"}, "in_ωB97M-V_eV": {"adiabatic ionisation energy": 7.35, "adiabatic electron affinity": 2.74}}, {"species": "Cl", "name": "chlorine atom", "spins": {"Cl": "doublet", "Cl⁺": "triplet", "Cl⁻": "singlet"}, "in_ωB97M-V_eV": {"adiabatic ionisation energy": 12.99, "adiabatic electron affinity": 3.59}}], "thresholds": [{"bond dissociation energy at 0 K": "TaCl5(CO) → TaCl4(CO) + Cl", "eV": {"ωB97M-V": 3.42, "PBE0-D3(BJ)": 3.41, "r²SCAN-D4": 3.5, "B2GP-PLYP-D3(BJ)": 3.59}, "agreement": "They agree on its sign, and span 0.18 eV (5% of ωB97M-V's).", "of_which_eV": {"zero-point": -0.05, "spin–orbit": -0.07}}, {"dissociative ionisation": "e⁻ + TaCl5(CO) → TaCl4(CO)⁺ + Cl + 2 e⁻", "eV": {"ωB97M-V": 10.76, "PBE0-D3(BJ)": 10.75, "r²SCAN-D4": 10.79, "B2GP-PLYP-D3(BJ)": 10.73}, "agreement": "They agree on its sign, and span 0.06 eV (1% of ωB97M-V's).", "of_which_eV": {"zero-point": -0.03, "spin–orbit": -0.05}, "dissociation_energy_of_TaCl5(CO)⁺_into_these_in_ωB97M-V_eV": 0.69}, {"dissociative ionisation": "e⁻ + TaCl5(CO) → TaCl4(CO) + Cl⁺ + 2 e⁻", "eV": {"ωB97M-V": 16.4, "PBE0-D3(BJ)": 16.38, "r²SCAN-D4": 16.52, "B2GP-PLYP-D3(BJ)": 16.48}, "agreement": "They agree on its sign, and span 0.14 eV (1% of ωB97M-V's).", "of_which_eV": {"zero-point": -0.05, "spin–orbit": -0.04}, "dissociation_energy_of_TaCl5(CO)⁺_into_these_in_ωB97M-V_eV": 6.33}, {"dissociative attachment": "e⁻ + TaCl5(CO) → TaCl4(CO)⁻ + Cl", "eV": {"ωB97M-V": 0.68, "PBE0-D3(BJ)": 0.62, "r²SCAN-D4": 0.71, "B2GP-PLYP-D3(BJ)": 0.89}, "agreement": "They agree on its sign, and span 0.27 eV (40% of ωB97M-V's).", "of_which_eV": {"zero-point": -0.06, "spin–orbit": -0.07}, "dissociation_energy_of_TaCl5(CO)⁻_into_these_in_ωB97M-V_eV": 3.58}, {"dissociative attachment": "e⁻ + TaCl5(CO) → TaCl4(CO) + Cl⁻", "eV": {"ωB97M-V": -0.17, "PBE0-D3(BJ)": -0.11, "r²SCAN-D4": -0.07, "B2GP-PLYP-D3(BJ)": 0.08}, "agreement": "They disagree on its sign, and span 0.25 eV (147% of ωB97M-V's).", "of_which_eV": {"zero-point": -0.05, "spin–orbit": -0.03}, "dissociation_energy_of_TaCl5(CO)⁻_into_these_in_ωB97M-V_eV": 2.73}, {"ion pair": "e⁻ + TaCl5(CO) → TaCl4(CO)⁺ + Cl⁻ + e⁻", "eV": {"ωB97M-V": 7.18, "PBE0-D3(BJ)": 7.23, "r²SCAN-D4": 7.22, "B2GP-PLYP-D3(BJ)": 7.23}, "agreement": "They agree on its sign, and span 0.05 eV (1% of ωB97M-V's).", "of_which_eV": {"zero-point": -0.03, "spin–orbit": -0.01}}]}, {"parts": [{"species": "TaCl5", "name": "tantalum pentachloride", "spins": {"TaCl5": "singlet", "TaCl5⁺": "doublet", "TaCl5⁻": "doublet"}, "in_ωB97M-V_eV": {"adiabatic ionisation energy": 10.29, "adiabatic electron affinity": 2.74}}, {"species": "CO", "name": "carbon monoxide", "spins": {"CO": "singlet", "CO⁺": "doublet"}, "in_ωB97M-V_eV": {"adiabatic ionisation energy": 14.21}, "notes": ["No form of CO⁻ was found that holds its electron and lies less than 1 eV above CO, in ωB97X-D3(BJ) and without zero-point energy."]}], "thresholds": [{"bond dissociation energy at 0 K": "TaCl5(CO) → TaCl5 + CO", "eV": {"ωB97M-V": 0.37, "PBE0-D3(BJ)": 0.46, "r²SCAN-D4": 0.46, "B2GP-PLYP-D3(BJ)": 0.45}, "agreement": "They agree on its sign, and span 0.09 eV (24% of ωB97M-V's).", "of_which_eV": {"zero-point": -0.07, "spin–orbit": 0.01}}, {"dissociative ionisation": "e⁻ + TaCl5(CO) → TaCl5⁺ + CO + 2 e⁻", "eV": {"ωB97M-V": 10.66, "PBE0-D3(BJ)": 10.58, "r²SCAN-D4": 10.53, "B2GP-PLYP-D3(BJ)": 10.7}, "agreement": "They agree on its sign, and span 0.17 eV (2% of ωB97M-V's).", "of_which_eV": {"zero-point": -0.07, "spin–orbit": 0.0}, "dissociation_energy_of_TaCl5(CO)⁺_into_these_in_ωB97M-V_eV": 0.58}, {"dissociative ionisation": "e⁻ + TaCl5(CO) → TaCl5 + CO⁺ + 2 e⁻", "eV": {"ωB97M-V": 14.59, "PBE0-D3(BJ)": 14.43, "r²SCAN-D4": 14.29, "B2GP-PLYP-D3(BJ)": 14.48}, "agreement": "They agree on its sign, and span 0.30 eV (2% of ωB97M-V's).", "of_which_eV": {"zero-point": -0.06, "spin–orbit": 0.01}, "dissociation_energy_of_TaCl5(CO)⁺_into_these_in_ωB97M-V_eV": 4.51}, {"dissociative attachment": "e⁻ + TaCl5(CO) → TaCl5⁻ + CO", "eV": {"ωB97M-V": -2.37, "PBE0-D3(BJ)": -2.04, "r²SCAN-D4": -1.89, "B2GP-PLYP-D3(BJ)": -2.01}, "agreement": "They agree on its sign, and span 0.48 eV (20% of ωB97M-V's).", "of_which_eV": {"zero-point": -0.1, "spin–orbit": -0.09}, "dissociation_energy_of_TaCl5(CO)⁻_into_these_in_ωB97M-V_eV": 0.54}, {"ion pair": "e⁻ + TaCl5(CO) → TaCl5⁻ + CO⁺ + e⁻", "eV": {"ωB97M-V": 11.85, "PBE0-D3(BJ)": 11.93, "r²SCAN-D4": 11.94, "B2GP-PLYP-D3(BJ)": 12.01}, "agreement": "They agree on its sign, and span 0.16 eV (1% of ωB97M-V's).", "of_which_eV": {"zero-point": -0.1, "spin–orbit": -0.09}}]}], "notes": ["In ωB97M-V the lowest dissociative ionisation here is e⁻ + TaCl5(CO) → TaCl5⁺ + CO + 2 e⁻, at 10.66 eV. It's the lowest in the other methods too.", "In ωB97M-V the lowest dissociative attachment here is e⁻ + TaCl5(CO) → TaCl5⁻ + CO, at -2.37 eV. It's the lowest in the other methods too."]}, "structures": [{"species": "TaCl5(CO)", "spin": "singlet", "in_ωB97X-D3(BJ)": {"parts": [{"part": "Ta", "count": 1, "Hirshfeld_charge_e": 0.54}, {"part": "Cl", "count": 4, "distances_Å": {"Ta–Cl": 2.321}, "Hirshfeld_charge_e": -0.15}, {"part": "Cl", "count": 1, "distances_Å": {"Ta–Cl": 2.251}, "Hirshfeld_charge_e": -0.08}, {"part": "CO", "count": 1, "distances_Å": {"Ta–C": 2.412}, "Hirshfeld_charge_e": 0.15}], "angles_degrees": {"C–Ta–Cl": [80, 180], "Cl–Ta–Cl": [88, 100, 160]}, "zero_point_energy_eV": 0.392, "harmonic_wavenumbers_cm⁻¹": "65 69 84 123 123 151 152 156 198 219 336 359 361 391 391 399 427 2311", "atoms_Å": "Ta 0.000 0.000 0.000; Cl 1.367 1.680 -0.834; Cl 0.981 -1.451 -1.522; Cl -0.293 1.287 1.908; Cl -1.915 0.469 -1.087; Cl -0.683 -1.849 1.224; C 2.047 -0.512 1.168; O 2.996 -0.746 1.712"}}, {"species": "TaCl5(CO)⁺", "spin": "doublet", "⟨S²⟩_in_ωB97M-V": 0.76, "starts_relaxed": {"by the learned potential": 17, "by DFT": 6}, "in_ωB97X-D3(BJ)": {"parts": [{"part": "Ta", "count": 1, "Hirshfeld_charge_e": 0.59, "Hirshfeld_spin": 0.01}, {"part": "Cl", "count": 2, "distances_Å": {"Ta–Cl": 2.432}, "Hirshfeld_charge_e": 0.09, "Hirshfeld_spin": 0.5}, {"part": "Cl", "count": 2, "distances_Å": {"Ta–Cl": 2.237}, "Hirshfeld_charge_e": 0.01, "Hirshfeld_spin": 0.0}, {"part": "Cl", "count": 1, "distances_Å": {"Ta–Cl": 2.212}, "Hirshfeld_charge_e": 0.03, "Hirshfeld_spin": 0.0}, {"part": "CO", "count": 1, "distances_Å": {"Ta–C": 2.463}, "Hirshfeld_charge_e": 0.19, "Hirshfeld_spin": 0.0}], "angles_degrees": {"C–Ta–Cl": [78, 81, 175], "Cl–Ta–Cl": [63, 93, 98, 101, 104, 151]}, "zero_point_energy_eV": 0.394, "harmonic_wavenumbers_cm⁻¹": "65 73 90 108 125 139 141 153 206 245 251 348 351 373 439 444 463 2343", "atoms_Å": "Ta 0.000 0.000 0.000; Cl 1.215 2.049 -0.490; Cl 1.073 -1.147 -1.593; Cl -0.047 1.740 1.697; Cl -1.890 0.515 -1.026; Cl -0.687 -1.570 1.437; C 2.127 -0.383 1.181; O 3.087 -0.576 1.714"}}, {"species": "TaCl5(CO)⁻", "spin": "doublet", "⟨S²⟩_in_ωB97M-V": 0.75, "starts_relaxed": {"by the learned potential": 17, "by DFT": 6}, "in_ωB97X-D3(BJ)": {"parts": [{"part": "Ta", "count": 1, "Hirshfeld_charge_e": 0.38, "Hirshfeld_spin": 0.61}, {"part": "Cl", "count": 2, "distances_Å": {"Ta–Cl": 2.408}, "Hirshfeld_charge_e": -0.32, "Hirshfeld_spin": 0.08}, {"part": "Cl", "count": 2, "distances_Å": {"Ta–Cl": 2.364}, "Hirshfeld_charge_e": -0.23, "Hirshfeld_spin": 0.01}, {"part": "Cl", "count": 1, "distances_Å": {"Ta–Cl": 2.359}, "Hirshfeld_charge_e": -0.28, "Hirshfeld_spin": 0.04}, {"part": "CO", "count": 1, "distances_Å": {"Ta–C": 2.211}, "Hirshfeld_charge_e": -0.01, "Hirshfeld_spin": 0.19}], "angles_degrees": {"C–Ta–Cl": [78, 90, 180], "Cl–Ta–Cl": [90, 102, 156, 180]}, "zero_point_energy_eV": 0.37, "harmonic_wavenumbers_cm⁻¹": "56 60 96 99 128 132 144 150 156 294 309 318 333 336 363 405 446 2140", "atoms_Å": "Ta 0.000 0.000 0.000; Cl 1.050 1.871 -1.093; Cl 1.066 -1.483 -1.501; Cl -0.219 1.274 1.980; Cl -2.016 0.487 -1.125; Cl -1.067 -1.868 1.082; C 1.888 -0.452 1.058; O 2.853 -0.684 1.601"}}], "notes_on_the_results": {"doubts": ["ωB97M-V lies 0.37 eV outside the other functionals' range for the vertical ionisation energy (and over 0.3 eV for 1 threshold), so the main value is unsure. In smaller compounds of transition metals where it did so, CCSD(T) usually lay towards the others."]}, "run_times": ["ωB97X-D3(BJ) relaxations of a neutral species, with its vibrations, and its single points in four functionals and with spin–orbit coupling, and its ions at that structure, its Hartree–Fock orbitals and its dipole in small fields, in PySCF, 3 runs (6 to 8 atoms): 1,146 to 2,103 s each on 8 vCPUs (AMD EPYC).", "search over the ions' shapes, conformers and spins, with the learned potential OrbMol-v2, 3 runs (6 to 8 atoms): 26 to 46 s each on 4 vCPUs (AMD EPYC).", "ωB97X-D3(BJ) relaxations of a cation, with its vibrations, and its single points in four functionals and with spin–orbit coupling, in PySCF, 3 runs (6 to 8 atoms): 868 to 2,301 s each on 8 vCPUs (AMD EPYC).", "ωB97X-D3(BJ) relaxations of an anion, with its vibrations, and its single points in four functionals and with spin–orbit coupling, in PySCF, 3 runs (6 to 8 atoms): 1,270 to 3,078 s each on 8 vCPUs (AMD EPYC).", "search over shapes, conformers and spins, with the learned potential OrbMol-v2 (7 atoms): 29 s on 4 vCPUs (Intel Xeon).", "ωB97X-D3(BJ) relaxations of a neutral species, with its vibrations, and its single points in four functionals and with spin–orbit coupling, and its ions at that structure, its Hartree–Fock orbitals and its dipole in small fields, in PySCF, 2 runs (1 to 2 atoms): 20 to 21 s each on 4 vCPUs (AMD EPYC).", "ωB97X-D3(BJ) relaxations of a cation, with its vibrations, and its single points in four functionals and with spin–orbit coupling, in PySCF, 2 runs (1 to 2 atoms): 14 to 26 s each on 4 vCPUs (AMD EPYC).", "ωB97X-D3(BJ) relaxations of an anion, with its vibrations, and its single points in four functionals and with spin–orbit coupling, in PySCF (1 atoms): 13 s on 4 vCPUs (AMD EPYC).", "ωB97X-D3(BJ) relaxations of an anion, in PySCF (2 atoms): 14 s on 4 vCPUs (AMD EPYC)."]}